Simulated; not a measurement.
{"formula": "WSe2", "space_group": "P6_3/mmc", "property": "the optical frequencies, with the atoms that move in each", "method": {"name": "lattice dynamics at Γ, starting from the crystal as relaxed in revPBE", "program": "our DFT code", "run_in": "revPBE", "as_run": ["Our DFT code calculated the vibrations at Γ by perturbation theory in revPBE, for the relaxed crystal."], "in_general": "The harmonic frequencies at the zone centre of the primitive cell are calculated in the ground state's own method and magnetic order, for a metal or an insulator. They leave out the longitudinal shift, anharmonicity and the rest of the zone, so they can't show that a crystal is stable. Against 15 or more crystals' measurements, r²SCAN's and HSE06's highest frequency was typically 2 or 3% off, more if soft. Our DFT code gives the force constants, or VASP the forces on displaced atoms, from which our own scripts take them. The scripts impose the crystal's symmetry and the acoustic sum rule, and find the modes."}, "notes": ["Our DFT code calculated the vibrations at Γ by perturbation theory in revPBE, for the relaxed crystal."], "caution": "Some of these results are doubtful; see the notes after them.", "structure": {"cell": {"a": 3.34, "c": 19.239}, "sites": [["W", "2c", "1/3", "2/3", 0.25], ["Se", "4f", "1/3", "2/3", 0.6627]], "relaxed_in": "revPBE", "starting_structure": "a measured one from the Crystallography Open Database"}, "values": {"lowest_optical_vibration_at_Γ_in_cm⁻¹": 0, "highest_vibration_at_Γ_without_the_longitudinal_shift_in_cm⁻¹": 296}, "notes_on_the_results": {"notes": ["Optical vibrations at Γ in cm⁻¹, each with the element that has the largest share of its kinetic energy: 0 (×2, 54% W), 2 (54% W), 166 (×2, 100% Se), 166 (×2, 100% Se), 236 (×2, 54% Se), 236 (×2, 54% Se), 239 (100% Se), 239 (100% Se), 295 (54% Se), 296 (54% Se). In a polar crystal these are the transverse frequencies.", "The lowest frequency is too near zero to tell whether the crystal would distort, since for such a vibration a real one under 20 cm⁻¹ can't be told from an imaginary one.", "With an imaginary vibration, no element's frequency in step with its copies is given, nor the root mean square of all."], "on_the_method": {"caveats": ["The lowest frequency is too near zero to tell whether the crystal would distort, since for such a vibration a real one under 20 cm⁻¹ can't be told from an imaginary one.", "Its layers, chains or molecules are all but unbound in this functional, so its volume probably depends on where the relaxation stopped."]}}, "run_times": {"this_calculation": ["Our DFT code, revPBE DFPT Γ-point phonons with their ground state (6 atoms, 162 k-points): 30 s on 4 vCPUs (AMD EPYC).", "Our DFT code, revPBE DFPT Γ-point phonons with their ground state (6 atoms, 675 k-points): 20 s on 16 vCPUs (AMD EPYC).", "Together these used 7.3 vCPU-minutes."]}}